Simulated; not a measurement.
{"formula": "CaAg2Ge2", "space_group": "I4/mmm", "property": "dilute substitutional solute", "of": {"solute": "B", "on_the_site_of": "Ge"}, "method": {"name": "r²SCAN supercell, relaxed in a fixed cell and corrected for its strain", "program": "dft", "known_error": "In pure non-magnetic metals, plain r²SCAN missed 22 measured heats of solution by 0.13 eV on average and up to 0.5, 32 changes of volume by 0.6 Å³ and up to 3.8, with transition metals' the worst, and 18 bindings with a vacancy by 0.07 eV and up to 0.2, and all three heats at saturation were 0.3 to 0.7 eV too high; no compound was checked."}, "notes": ["One atom of B took the place of one of Ge in a supercell of 50 atoms that repeats every 9.7 Å, and the atoms were relaxed in the fixed cell."], "values": {"replaces": "Ge", "heat_of_solution_from_its_element_eV": 1.54, "chemical_potential_of_the_replaced_atom_for_that_heat_from_its_element_eV": -0.09, "heat_of_solution_at_saturation_eV": 1.85, "change_of_volume_Å3_per_solute_atom": -15.4}, "structure": {"cell": {"a": 4.323, "c": 10.895}, "sites": [["Ca", "2a", 0, 0, 0], ["Ag", "4d", 0, 0.5, 0.25], ["Ge", "4e", 0, 0, 0.3901]], "relaxed_in": "r²SCAN", "starting_structure": "a measured one from the Crystallography Open Database"}, "ground_state": {"method": "r²SCAN", "program": "dft", "energy_above_hull_meV_per_atom": 14, "magnetic_order": "none"}, "notes_on_the_results": {"notes": ["Its heat of solution on Ge is 1.54 eV, counted from α-rhombohedral B (space group R-3m). That is for the growth of the host that favours the solute most, with a chemical potential, counted from the element at 0 K, of −0.09 eV for Ge, in equilibrium with elemental Ag, solid CaGe₂ from the Materials Project and solid CaAgGe from the Materials Project. At saturation the heat on Ge is 1.85 eV, with chemical potentials, counted from the elements at 0 K, of −0.31 eV for B and −0.09 eV for Ge, in equilibrium with elemental Ag, solid CaGe₂ from the Materials Project, solid CaB₆ from the Materials Project and solid CaAgGe from the Materials Project. The higher the heat at saturation, the less dissolves there. The other elements' sites weren't calculated, and may be cheaper.", "Relaxing moves the nearest atoms: 1 Ge by 0.32 Å inwards; 4 Ag by 0.23 Å inwards. The B ends 0.03 Å off the site, and as nearest neighbours has 1 Ge at 2.04 Å and 4 Ag at 2.44 Å. By the cell's stress and the host's bulk modulus, each atom of B would shrink the crystal by 15.4 Å³, or 76% of a mean atom's volume. For the fixed cell's strain, 0.04 eV has been taken off its energy there. For a large misfit, larger cells changed the heats by up to 0.2 eV in our three tests, and may change them by more. This state has no moments, and no run started with one on the solute.", "No site between the atoms was calculated, and B usually prefers one in a metal. The cell was relaxed again after the B had been pushed 0.3 Å off its place, so that no symmetry could hold it. That gained no more than 0.02 eV. A lower form may still have been missed. Zero-point motion and the entropy of vibrations are left out."]}, "run_times": {"this_property": ["Choice of a supercell: 3 s on 16 vCPUs (AMD EPYC).", "r²SCAN single point (5 atoms, 1,440 k-points): 89 s on 4 vCPUs (Intel Xeon 6975P-C).", "r²SCAN single point, 4 runs: from 20 s (5 atoms, 1,440 k-points) to 4.3 min (50 atoms, 144 k-points) on 16 vCPUs (AMD EPYC), summing to 6.0 min.", "r²SCAN relaxation in a fixed cell, 3 runs (50 atoms, 18 k-points): from 44 s (5 steps) to 78 s (4 steps) on 16 vCPUs, summing to 3.2 min.", "Together these used 2.6 vCPU-hours.", "Its runs, timed or not, include those on the perfect crystal, but not any shared ones behind its elements' energies and its competing phases."]}}